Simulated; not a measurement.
{"material": "KNbO₃/SrSn₀.₅Ti₀.₅O₃ on GdScO₃(001)", "family": "junctions of perovskite oxides", "design": {"substrate": "GdScO3", "face": "001", "first": "KNbO3", "second": "SrSn0.5Ti0.5O3"}, "junction": "KNbO₃/SrSn₀.₅Ti₀.₅O₃ on GdScO₃(001)", "structure": "perovskite", "substrate": "GdScO₃", "face": "(001)", "method": {"program": "dft", "version": "0.2.0 for most permittivities and relaxations of superlattices", "settings": "PAW at 520 eV. Each layer is relaxed in r²SCAN as a strained bulk crystal. Its band edges are those of a dielectric-dependent hybrid, which is PBE0 with its share of exact exchange set once to the inverse of the layer's electronic permittivity in r²SCAN. r²SCAN adds the shifts from a finer k-mesh and from spin–orbit coupling. The potentials at the atoms of an r²SCAN superlattice line up the two layers, whose middles are held while the interfaces relax, and the barriers are the mean of its two interfaces'."}, "check_against_measurements": {"summary": "The barrier for holes was compared with five measured junctions (Schafranek et al., 2011; Treske et al., 2015; Baniecki et al., 2017; Kim et al., 2019; Hoffmann et al., 2026), which are too few for a verdict. Two of the five are photoemission values that their authors think 0.3 and 0.4 eV too small, and two more junctions were left out since laboratories disagree. Its mean error was 0.58 eV in a value, more than the measured values' mean size of 0.34 eV, and 0.43 eV in a change between two junctions, which beats predicting no change (0.73 eV) only through one of the five. Two barriers calculated as 1.1 eV were measured as 0.16 and 0.30 eV, and one calculated as −0.54 eV as 0.15 eV. HSE06, which hadn't been chosen beforehand, did better on the same five, with 0.37 eV in a value and 0.16 eV in a change. The barrier for electrons did worse than predicting no change, with a mean error of 1.2 eV on six junctions, whose values were derived from valence offsets and gaps, or from tunnelling fits that their authors call underestimates (Kim et al., 2017 and 2019; Cho et al., 2021). Alloys and the gaps are unchecked.", "properties": {"barrier for holes": {"bar": "missed, with too few cases, an error in a change of 0.43 eV, against a bar of 0.35 and 0.73 for predicting no change, and an error in a value of 0.58 eV, against a bar of 0.17", "least_change_taken_as_resolved": "0.75 eV"}}, "failed": {"barrier for electrons": "an error in a change of 0.83 eV, against a bar of 0.13 and 0.27 for predicting no change"}}, "warnings": "An alloy is one small ordered cell, the interfaces are undoped, and the atoms don't vibrate. Whether a layer could be grown, or would relax its strain, separate or take another structure, is untested. Each bulk layer keeps a centre of inversion, so a ferroelectric is calculated unpolarised. The superlattice's free planes can polarise. In five junctions with a titanate, barring their moves in the plane changed the r²SCAN line-up by up to 0.05 eV. Relaxed in the DFT code's r²SCAN, eleven alloys' lattice constants lay from 0.1% below to 0.8% above the interpolated ones, so an alloy's strains can be out by that much. Two B cations in equal amounts are in rock-salt order, whose gap may be far from a random alloy's. The layers share an AO plane at one interface and a BO₂ plane at the other, and the barriers are the mean of the two. Those planes leave no charge even where the cations' valences differ, so any electron gas is left out.", "definitions": "The barrier for electrons is the second layer's conduction edge less the first's, and that for holes is the first's valence edge less the second's. Of the four methods, the last is the result, and the only one that the check against measurements speaks of. The substrate only sets the lattice in the plane. Strain is positive under tension, against a lattice that in an alloy is interpolated linearly between calculated ones.", "barriers_from_the_first_layer_into_the_second_eV": {"r²SCAN": {"electrons": 1.649, "holes": -0.001}, "HSE06": {"electrons": 1.835, "holes": 0.055}, "dielectric-dependent hybrid": {"electrons": 1.923, "holes": 0.31}, "that hybrid with spin–orbit coupling": {"electrons": 1.961, "holes": 0.317}}, "calculated_alignment": "straddling (type I)", "layers": [{"material": "KNbO₃", "is_an_ordered_model_of_an_alloy": false, "strains_along_the_cell_vectors_in_the_plane_percent": [-0.9, -0.9], "principal_strains_in_the_plane_percent": [-0.9, -0.9], "strain_along_the_growth_percent": 0.35, "mean_bonds_A": {"Nb–O": 1.988}, "mean_B_O_B_angles_degrees": {"in the plane": 179.9, "across the plane": 179.9}, "electronic_permittivity_r2scan": 5.69, "share_of_exact_exchange": 0.176, "orbitals_of_the_edges_r2scan": {"valence": {"O 2p": 1.0}, "conduction": {"Nb 4d": 1.0}}, "gap_eV": {"r²SCAN": 1.971, "HSE06": 2.857, "dielectric-dependent hybrid": 2.977, "that hybrid with spin–orbit coupling": 2.932}, "structure_before_relaxing_A": {"symbols": ["O", "O", "O", "O", "O", "O", "O", "O", "O", "O", "O", "O", "Nb", "Nb", "Nb", "Nb", "K", "K", "K", "K"], "cell": [[5.601, 0.0, 0.0], [0.0, 5.601, 0.0], [0.0, 0.0, 8.035584]], "positions": [[1.260225, 1.540275, -0.200918], [4.060725, 1.260225, 0.200918], [1.540275, 4.340775, -0.200918], [4.340775, 4.060725, 0.200918], [0.28001, 0.0, 2.008896], [2.52049, 2.8005, 2.008896], [1.260225, 1.540275, 4.21871], [4.060725, 1.260225, 3.816874], [1.540275, 4.340775, 4.21871], [4.340775, 4.060725, 3.816874], [-0.28001, 0.0, 6.026688], [3.08051, 2.8005, 6.026688], [0.0, 0.0, 0.0], [2.8005, 2.8005, 0.0], [0.0, 0.0, 4.017792], [2.8005, 2.8005, 4.017792], [2.8005, 0.0, 2.008896], [0.0, 2.8005, 2.008896], [2.8005, 0.0, 6.026688], [0.0, 2.8005, 6.026688]]}, "structure_after_relaxing_A": {"symbols": ["O", "O", "O", "O", "O", "O", "O", "O", "O", "O", "O", "O", "Nb", "Nb", "Nb", "Nb", "K", "K", "K", "K"], "cell": [[5.601, 0.0, 0.0], [0.0, 5.601, 0.0], [0.0, 0.0, 8.019698]], "positions": [[1.399585, 1.400906, 8.018855], [4.200085, 1.399594, 0.000842], [1.400915, 4.201406, 8.018855], [4.201415, 4.200094, 0.000842], [0.000996, 0.000121, 2.004924], [2.799504, 2.800621, 2.004924], [1.399585, 1.400906, 4.010691], [4.200085, 1.399594, 4.009006], [1.400915, 4.201406, 4.010691], [4.201415, 4.200094, 4.009006], [5.600004, -0.000121, 6.014773], [2.801496, 2.800379, 6.014773], [0.0, 0.0, 0.0], [2.8005, 2.8005, 0.0], [0.0, 0.0, 4.009849], [2.8005, 2.8005, 4.009849], [2.80046, -1.7e-05, 2.004924], [4e-05, 2.800483, 2.004924], [2.80054, 1.7e-05, 6.014773], [-4e-05, 2.800517, 6.014773]]}}, {"material": "SrSn₀.₅Ti₀.₅O₃", "is_an_ordered_model_of_an_alloy": true, "strains_along_the_cell_vectors_in_the_plane_percent": [-0.39, -0.39], "principal_strains_in_the_plane_percent": [-0.39, -0.39], "strain_along_the_growth_percent": 0.74, "mean_bonds_A": {"Sn–O": 2.048, "Ti–O": 1.959}, "mean_B_O_B_angles_degrees": {"in the plane": 163.2, "across the plane": 172.7}, "electronic_permittivity_r2scan": 4.54, "share_of_exact_exchange": 0.22, "orbitals_of_the_edges_r2scan": {"valence": {"O 2p": 0.997}, "conduction": {"O 2s": 0.095, "O 2p": 0.076, "Sn 5s": 0.18, "Ti 3d": 0.644}}, "gap_eV": {"r²SCAN": 3.619, "HSE06": 4.747, "dielectric-dependent hybrid": 5.21, "that hybrid with spin–orbit coupling": 5.21}, "structure_before_relaxing_A": {"symbols": ["O", "O", "O", "O", "O", "O", "O", "O", "O", "O", "O", "O", "Sn", "Ti", "Ti", "Sn", "Sr", "Sr", "Sr", "Sr"], "cell": [[5.601, 0.0, 0.0], [0.0, 5.601, 0.0], [0.0, 0.0, 7.971728]], "positions": [[1.260225, 1.540275, -0.199271], [4.060725, 1.260225, 0.199271], [1.540275, 4.340775, -0.199271], [4.340775, 4.060725, 0.199271], [0.280081, 0.0, 1.992932], [2.520419, 2.8005, 1.992932], [1.540275, 1.260225, 4.185135], [4.340775, 1.540275, 3.786593], [1.260225, 4.060725, 4.185135], [4.060725, 4.340775, 3.786593], [-0.280081, 0.0, 5.978796], [3.080581, 2.8005, 5.978796], [0.0, 0.0, 0.0], [2.8005, 2.8005, 0.0], [0.0, 0.0, 3.985864], [2.8005, 2.8005, 3.985864], [2.8005, 0.0, 1.992932], [0.0, 2.8005, 1.992932], [2.8005, 0.0, 5.978796], [0.0, 2.8005, 5.978796]]}, "structure_after_relaxing_A": {"symbols": ["O", "O", "O", "O", "O", "O", "O", "O", "O", "O", "O", "O", "Sn", "Ti", "Ti", "Sn", "Sr", "Sr", "Sr", "Sr"], "cell": [[5.601, 0.0, 0.0], [0.0, 5.601, 0.0], [0.002481, -0.035547, 8.011456]], "positions": [[1.236676, 1.594894, 7.938545], [3.971096, 1.234544, 0.094697], [1.632385, 4.330909, 7.916759], [4.366805, 3.970559, 0.072911], [0.12748, -0.030076, 2.047205], [2.674261, 2.812803, 1.958523], [1.567545, 1.152286, 4.078639], [4.431644, 1.548183, 3.911031], [1.171837, 4.01727, 4.100425], [4.035935, 4.413167, 3.932817], [5.476001, -0.005471, 5.964251], [2.92922, 2.75265, 6.052933], [0.0, 0.0, 0.0], [2.8005, 2.8005, -0.0], [0.00124, -0.017774, 4.005728], [2.80174, 2.782726, 4.005728], [2.790449, -0.013094, 2.004201], [0.011292, 2.79582, 2.001527], [2.813032, -0.022453, 6.007255], [-0.008811, 2.769633, 6.009928]]}}], "superlattice": {"thicknesses_A": {"KNbO₃": 22.1, "SrSn₀.₅Ti₀.₅O₃": 26.0}, "atoms_held": [1, 3, 6, 8, 11, 14, 17, 20, 23, 26, 29, 31, 34, 36, 39, 42, 45, 48, 51, 53, 56, 59, 63, 66, 70, 73, 76, 79, 82, 85, 89, 92, 95, 98, 102, 105, 108, 111, 115, 118], "structure_before_relaxing_A": {"symbols": ["O", "O", "O", "O", "O", "O", "O", "O", "O", "O", "O", "O", "O", "O", "O", "O", "O", "O", "O", "O", "O", "O", "O", "O", "O", "O", "O", "O", "O", "O", "O", "O", "O", "Nb", "Nb", "Nb", "Nb", "Nb", "Nb", "Nb", "Nb", "Nb", "Nb", "Nb", "K", "K", "K", "K", "K", "K", "K", "K", "K", "K", "K", "O", "O", "O", "O", "O", "O", "O", "O", "O", "O", "O", "O", "O", "O", "O", "O", "O", "O", "O", "O", "O", "O", "O", "O", "O", "O", "O", "O", "O", "O", "O", "O", "O", "O", "O", "O", "O", "O", "O", "Sn", "Sn", "Sn", "Ti", "Ti", "Ti", "Ti", "Ti", "Ti", "Ti", "Sn", "Sn", "Sn", "Sr", "Sr", "Sr", "Sr", "Sr", "Sr", "Sr", "Sr", "Sr", "Sr", "Sr", "Sr", "Sr"], "cell": [[5.601, 0.0, 0.0], [0.0, 5.601, 0.0], [0.008063, -0.115528, 48.091402]], "positions": [[1.407648, 1.285378, 48.090559], [1.399585, 1.400906, 8.018855], [1.399585, 1.400906, 16.038553], [4.200085, 1.399594, 8.02054], [4.200085, 1.399594, 16.040238], [1.408978, 4.085878, 48.090559], [1.400915, 4.201406, 8.018855], [1.400915, 4.201406, 16.038553], [4.201415, 4.200094, 8.02054], [4.201415, 4.200094, 16.040238], [0.000996, 0.000121, 2.004924], [5.601996, 0.000121, 10.024622], [5.601996, 0.000121, 18.04432], [2.799504, 2.800621, 2.004924], [2.799504, 2.800621, 10.024622], [2.799504, 2.800621, 18.04432], [1.399585, 1.400906, 4.010691], [1.399585, 1.400906, 12.030389], [1.399585, 1.400906, 20.050087], [4.200085, 1.399594, 4.009006], [4.200085, 1.399594, 12.028704], [4.200085, 1.399594, 20.048402], [1.400915, 4.201406, 4.010691], [1.400915, 4.201406, 12.030389], [1.400915, 4.201406, 20.050087], [4.201415, 4.200094, 4.009006], [4.201415, 4.200094, 12.028704], [4.201415, 4.200094, 20.048402], [5.600004, -0.000121, 6.014773], [5.600004, -0.000121, 14.034471], [2.801496, 2.800379, 6.014773], [2.801496, 2.800379, 14.034471], [2.801496, 2.800379, 22.054169], [-0.0, -0.0, 0.0], [5.601, -0.0, 8.019698], [5.601, -0.0, 16.039396], [2.8005, 2.8005, 8.019698], [2.8005, 2.8005, 16.039396], [5.601, -0.0, 4.009849], [5.601, -0.0, 12.029547], [5.601, -0.0, 20.049245], [2.8005, 2.8005, 4.009849], [2.8005, 2.8005, 12.029547], [2.8005, 2.8005, 20.049245], [2.80046, -1.7e-05, 2.004924], [2.80046, -1.7e-05, 10.024622], [2.80046, -1.7e-05, 18.04432], [5.60104, 2.800483, 2.004924], [5.60104, 2.800483, 10.024622], [5.60104, 2.800483, 18.04432], [2.80054, 1.7e-05, 6.014773], [2.80054, 1.7e-05, 14.034471], [5.60096, 2.800517, 6.014773], [5.60096, 2.800517, 14.034471], [5.60096, 2.800517, 22.054169], [1.234815, 1.621554, 23.984123], [1.237296, 1.586007, 31.995579], [1.239777, 1.55046, 40.007035], [3.971716, 1.225657, 24.151731], [3.974197, 1.19011, 32.163187], [3.976678, 1.154563, 40.174643], [3.971096, 1.234544, 0.094697], [1.630524, 4.357569, 23.962337], [1.633005, 4.322022, 31.973793], [1.635486, 4.286475, 39.985249], [4.367425, 3.961672, 24.129945], [4.369906, 3.926125, 32.141401], [4.372387, 3.890578, 40.152857], [4.366805, 3.970559, 0.072911], [0.1281, -0.038963, 26.104239], [0.130581, -0.07451, 34.115695], [0.133062, 5.490943, 42.127151], [2.674881, 2.803916, 26.015557], [2.677362, 2.768369, 34.027013], [2.679843, 2.732822, 42.038469], [1.568165, 1.143399, 28.135673], [1.570646, 1.107852, 36.147129], [1.573127, 1.072305, 44.158585], [4.432264, 1.539296, 27.968065], [4.434745, 1.503749, 35.979521], [4.437226, 1.468202, 43.990977], [1.172457, 4.008383, 28.157459], [1.174938, 3.972836, 36.168915], [1.177419, 3.937289, 44.180371], [4.036555, 4.40428, 27.989851], [4.039036, 4.368733, 36.001307], [4.041517, 4.333186, 44.012763], [5.47414, 0.021189, 22.009829], [5.476621, -0.014358, 30.021285], [5.479102, -0.049905, 38.032741], [5.481583, -0.085452, 46.044197], [2.92984, 2.743763, 30.109967], [2.932321, 2.708216, 38.121423], [2.934802, 2.672669, 46.132879], [5.60162, -0.008887, 24.057034], [5.604101, -0.044434, 32.06849], [5.606582, -0.079981, 40.079946], [2.80112, 2.791613, 24.057034], [2.803601, 2.756066, 32.06849], [2.806082, 2.720519, 40.079946], [2.8005, 2.8005, 0.0], [5.60286, -0.026661, 28.062762], [5.605341, -0.062208, 36.074218], [5.607822, -0.097755, 44.085674], [2.80236, 2.773839, 28.062762], [2.804841, 2.738292, 36.074218], [2.807322, 2.702745, 44.085674], [2.791069, -0.021981, 26.061235], [2.79355, -0.057528, 34.072691], [2.796031, -0.093075, 42.084147], [0.011912, 2.786933, 26.058561], [0.014393, 2.751386, 34.070017], [0.016874, 2.715839, 42.081473], [2.811171, 0.004207, 22.052833], [2.813652, -0.03134, 30.064289], [2.816133, -0.066887, 38.075745], [2.818614, -0.102434, 46.087201], [5.592809, 2.760746, 30.066962], [5.59529, 2.725199, 38.078418], [5.597771, 2.689652, 46.089874]]}, "structure_after_relaxing_A": {"symbols": ["O", "O", "O", "O", "O", "O", "O", "O", "O", "O", "O", "O", "O", "O", "O", "O", "O", "O", "O", "O", "O", "O", "O", "O", "O", "O", "O", "O", "O", "O", "O", "O", "O", "Nb", "Nb", "Nb", "Nb", "Nb", "Nb", "Nb", "Nb", "Nb", "Nb", "Nb", "K", "K", "K", "K", "K", "K", "K", "K", "K", "K", "K", "O", "O", "O", "O", "O", "O", "O", "O", "O", "O", "O", "O", "O", "O", "O", "O", "O", "O", "O", "O", "O", "O", "O", "O", "O", "O", "O", "O", "O", "O", "O", "O", "O", "O", "O", "O", "O", "O", "O", "Sn", "Sn", "Sn", "Ti", "Ti", "Ti", "Ti", "Ti", "Ti", "Ti", "Sn", "Sn", "Sn", "Sr", "Sr", "Sr", "Sr", "Sr", "Sr", "Sr", "Sr", "Sr", "Sr", "Sr", "Sr", "Sr"], "cell": [[5.601, 0.0, 0.0], [0.0, 5.601, 0.0], [0.008063, -0.115528, 48.091402]], "positions": [[1.391857, 1.284897, 47.996393], [1.399585, 1.400906, 8.018855], [1.432316, 1.387082, 16.039526], [4.200085, 1.399594, 8.02054], [4.240753, 1.403283, 16.045686], [1.431276, 4.076714, 47.98694], [1.400915, 4.201406, 8.018855], [1.433522, 4.211375, 16.037571], [4.201415, 4.200094, 8.02054], [4.242039, 4.192206, 16.044009], [0.012183, 0.005676, 1.985073], [5.601996, 0.000121, 10.024622], [5.614856, -0.006897, 18.056495], [2.790557, 2.818812, 1.992272], [2.799504, 2.800621, 10.024622], [2.795834, 2.799232, 18.032197], [1.389764, 1.440329, 3.997809], [1.399585, 1.400906, 12.030389], [1.408613, 1.370085, 20.091723], [4.212656, 1.442251, 3.989956], [4.200085, 1.399594, 12.028704], [4.168117, 1.379712, 20.044257], [1.404703, 4.247031, 4.004244], [1.400915, 4.201406, 12.030389], [1.379109, 4.188554, 20.092091], [4.194862, 4.248983, 3.996299], [4.201415, 4.200094, 12.028704], [4.13918, 4.238627, 20.060795], [5.598777, 0.012924, 6.007997], [5.600004, -0.000121, 14.034471], [2.802884, 2.810486, 6.016069], [2.801496, 2.800379, 14.034471], [2.838401, 2.777776, 22.021287], [-0.003829, 0.072268, 0.037544], [5.601, 0.0, 8.019698], [5.521469, -0.00089, 16.015585], [2.8005, 2.8005, 8.019698], [2.716707, 2.800301, 16.063468], [5.602675, -0.08062, 4.034622], [5.601, 0.0, 12.029547], [5.663732, 0.00077, 20.023806], [2.80108, 2.718656, 3.961021], [2.8005, 2.8005, 12.029547], [2.868515, 2.80271, 20.09995], [2.800115, 0.004456, 1.976024], [2.80046, -1.7e-05, 10.024622], [2.799592, -0.000552, 18.032169], [5.601735, 2.808043, 1.975201], [5.60104, 2.800483, 10.024622], [5.596436, 2.798568, 18.047157], [2.801114, -0.012681, 6.015604], [2.80054, 1.7e-05, 14.034471], [5.601356, 2.785071, 6.015411], [5.60096, 2.800517, 14.034471], [5.624361, 2.800244, 22.117079], [1.383439, 1.491792, 24.056477], [1.237296, 1.586007, 31.995579], [1.234502, 1.553934, 40.025121], [4.067243, 1.312856, 24.139547], [3.974197, 1.19011, 32.163187], [3.966551, 1.142861, 40.166211], [4.174489, 1.361598, -0.054705], [1.573127, 4.284059, 24.005878], [1.633005, 4.322022, 31.973793], [1.640623, 4.289012, 40.006732], [4.245726, 4.082282, 24.146776], [4.369906, 3.926125, 32.141401], [4.380833, 3.879197, 40.148171], [4.215391, 4.154692, -0.064971], [0.109625, -0.049814, 26.112566], [0.130581, -0.07451, 34.115695], [0.090135, 5.497964, 42.136827], [2.700164, 2.802291, 26.030359], [2.677362, 2.768369, 34.027013], [2.718688, 2.727946, 42.052095], [1.576017, 1.142003, 28.130078], [1.570646, 1.107852, 36.147129], [1.580576, 1.057434, 44.14313], [4.441906, 1.552214, 27.967948], [4.434745, 1.503749, 35.979521], [4.444684, 1.47042, 44.059623], [1.169146, 4.002795, 28.152287], [1.174938, 3.972836, 36.168915], [1.162065, 3.923813, 44.154187], [4.029046, 4.413667, 28.004181], [4.039036, 4.368733, 36.001307], [4.033765, 4.340381, 44.071198], [5.52994, -0.000987, 21.998259], [5.482969, -0.010556, 30.022322], [5.479102, -0.049905, 38.032741], [5.564357, -0.111969, 46.083734], [2.928437, 2.740642, 30.115786], [2.932321, 2.708216, 38.121423], [2.85582, 2.669017, 46.148208], [5.613356, -0.010706, 24.058389], [5.604101, -0.044434, 32.06849], [5.605354, -0.082619, 40.083771], [2.798096, 2.796178, 24.114214], [2.803601, 2.756066, 32.06849], [2.81249, 2.71611, 40.084566], [2.804795, 2.895083, 0.019174], [5.603406, -0.024356, 28.059817], [5.605341, -0.062208, 36.074218], [5.613263, -0.098971, 44.098986], [2.804867, 2.777349, 28.07595], [2.804841, 2.738292, 36.074218], [2.804864, 2.702272, 44.104612], [2.800614, -0.005352, 26.04833], [2.79355, -0.057528, 34.072691], [2.79856, -0.101428, 42.09726], [0.00773, 2.79703, 26.035952], [0.014393, 2.751386, 34.070017], [0.015223, 2.705725, 42.096156], [2.837489, 0.010044, 22.153936], [2.813835, -0.028854, 30.065961], [2.816133, -0.066887, 38.075745], [2.813953, -0.083329, 46.129051], [5.593323, 2.762326, 30.065973], [5.59529, 2.725199, 38.078418], [5.601087, 2.715915, 46.130074]]}}, "run_times": ["r²SCAN relaxation of a strained layer in the DFT code, 4 runs (20 atoms): 15 to 53 s each on 16 vCPUs (AMD EPYC).", "r²SCAN bands and permittivity of a strained layer in the DFT code, 2 runs (20 atoms): 80 to 139 s each on 16 vCPUs (AMD EPYC, Intel Xeon).", "r²SCAN, HSE06, dielectric-dependent hybrid and spin–orbit levels of a strained layer in the DFT code, 2 runs (20 atoms): 156 to 202 s each on 16 vCPUs (Intel Xeon).", "r²SCAN relaxation of the superlattice (120 atoms): 324 s on 16 vCPUs (AMD EPYC)."]}